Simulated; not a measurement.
{"formula": "SrMgGe", "space_group": "P4/nmm", "property": "optical response and colour of a metal", "method": {"name": "r²SCAN", "program": "dft", "known_error": "In our tests on 21 metals, its reflectance near 633 nm missed the measured one by 4 percentage points in the median, but by 19 to 28 in copper, TiN and AuAl₂, and in an earlier test by 38 in VN."}, "notes": ["The spectrum is that of independent particles, without local fields or spin–orbit coupling. The free electrons' damping isn't calculated, but taken as 0.1 eV. The transitions between bands are smeared by 0.1 eV, and their lifetimes, which would smooth peaks and dips, are left out.", "A reflectance is a flat surface's at normal incidence, and the colour is that of its mirror reflection in daylight. They and ε are means over polarisations. The film is free-standing and has that mean ε, and the sunlight is AM1.5G. The sphere is far smaller than the wavelength, and a value for a range is a mean over photon energy. The dip is the lowest clear local minimum from 390 to 750 nm, and its place is only rough."], "caution": "Some of these results are doubtful; see the notes after them.", "values": {"unscreened_plasma_energy_of_free_electrons_eV": null, "polarisation_of_plasmon_and_onset": "none, as they are those of the mean ε", "lowest_plasmon_eV": null, "interband_onset_eV": null, "reflectance_percent": {"450 nm": 56, "550 nm": 52, "633 nm": 47, "650 nm": 47}, "permittivity_at_633_nm": {"ε1": 22, "ε2": 14}, "dip_in_reflectance": {"wavelength_nm": 390, "reflectance_percent": 45}, "interband_ε2": {"0.5 eV": 3.6, "0.75 eV": 2.7, "1 eV": 2.6, "1.25 eV": 3.2, "1.5 eV": 4.9, "2 eV": 15, "3 eV": 14, "5 eV": 5.5}, "colour_CIELAB": {"L*": 77, "a*": -4, "b*": -4, "C*": 5}, "sunlight_absorbed_by_an_opaque_piece_percent": 55, "daylight_through_a_10_nm_film_percent": 18, "width_of_hyperbolic_range_eV": 0.0, "absorption_of_a_small_sphere_in_water_um2_per_um3": {"400 to 700 nm": 9.2, "700 to 1350 nm": 1.2}, "mean_interband_ε2_from_800_to_2500_nm": 3.2}, "structure": {"origin_choice": 2, "cell": {"a": 4.555, "c": 7.567}, "sites": [["Sr", "2c", 0.25, 0.25, 0.3406], ["Mg", "2a", 0.75, 0.25, 0], ["Ge", "2c", 0.25, 0.25, 0.7806]], "relaxed_in": "r²SCAN", "starting_structure": "a calculated one from the Open Quantum Materials Database"}, "ground_state": {"method": "r²SCAN", "program": "dft", "energy_above_hull_meV_per_atom": 0, "magnetic_order": "none"}, "notes_on_the_results": {"notes": ["In this method it is a semimetal, whose few free carriers depend on how the Fermi level is smeared. Their plasma energy comes out about 0.5 eV (0.5 across c and 0.2 along c), which is too rough to count as a value, and the plasmon gets none either.", "Up to 8 eV, the mean ε₂ of the transitions between bands has local peaks of 30 at 2.4 eV and 18 at 3.4 eV. It is already over 1 at 0.3 eV, the lowest energy that is looked at, so no onset is given.", "At 633 nm, depending on the polarisation, it reflects 46% across c and 50% along c, a contrast of 4 points.", "Between 0.5 and 5 eV, a small sphere of it in water absorbs with its most prominent peak at 3.07 eV, where its cross-section for each volume is 22 μm² per μm³ and ε is −4.2 + 13i for the polarisation that absorbs most. By 5 eV that cross-section has risen further, to 94. The sphere's plasmon needs ε₁ near −3.5 and a small ε₂.", "From 2.58 eV to 3.40 eV, ε₁ is negative for one polarisation and positive for another. But to count as hyperbolic it has to be larger in size than ε₂ in both, and no such range is 0.05 eV wide. Within that stretch it comes nearest at 3.10 eV, where ε is 3.5 + 13i across c and −3.5 + 13i along c.", "The remaining notes are on the crystal's structure and ground state.", "The ground state's bands, in r²SCAN, touch or overlap only slightly, and that functional can close a real gap."]}, "run_times": {"this_property": ["r²SCAN single point with independent-particle optics (6 atoms, 384 k-points, 54 empty bands, k·p interpolation between the k-points): 5.1 min on 4 vCPUs (AMD EPYC)."]}}